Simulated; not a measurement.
{"formula": "C10H8Cl4O6Pb", "space_group": "C2/c", "property": "relaxed structure and formation energy", "method": {"name": "r²SCAN+rVV10", "program": "our DFT code", "known_error": "On molecular and organic crystals with hydrogen in our tests, none with a Hubbard U, it put 14 formation energies 0.1 eV per atom below their measured enthalpies, and made volumes 5% too small, on average. Its competing phases and elements may have used any of our builds. Put on one zero, their energies agreed within 0.13 meV per atom in nine of ten, but about one magnetic run in fifty ended in another state."}, "notes": ["DFT took every step of the relaxation. No distortion of lower symmetry was looked for, except any that an order of spins or orbitals brings, so the crystal may be unstable against one.", "The values with spin–orbit coupling rest on a further run, with no atom moved. All the others leave it out. In our tests on six compounds, our DFT code and VASP differed by 0.01 eV per atom on average in the coupling's effect on the formation energy.", "The hull is built from a list of measured and predicted phases of these elements, in the same method. Most of those were relaxed by a learned potential and then loosely by DFT, which in a few left the potential's cell as it was.", "Without spin–orbit coupling, which lowers free atoms of Tl, Pb, Bi and Po, the cohesive energy is too high.", "The formation energy leaves out zero-point energy, which matters with so much hydrogen.", "An organic compound can lie far above the hull and still keep, since its bonds change only over high barriers.", "The groups are judged by their atoms' distances, and leave out bonds to metals.", "A label such as H1 counts that element's sites, in the structure's order.", "The formation energy is relative to fcc Pb, H₂ molecules, graphite, O₂ molecules and Cl₂ molecules.", "Our list of phases has no other structure of this formula, so none was compared.", "The gap in r²SCAN+rVV10 is typically 20 to 30% too narrow, by our tests."], "caution": "Some of these results are doubtful; see the notes after them.", "values": {"formation_energy_eV_per_atom": -0.522, "energy_above_hull_meV_per_atom": 291, "cohesive_energy_eV_per_atom": 4.7, "band_gap_eV": 3.77, "gap_is_direct": true, "least_direct_gap_eV": 3.77, "density_g_per_cm3": 2.4, "volume_Å3_per_atom": 13.67, "magnetic_order": "none", "formation_energy_with_spin_orbit_eV_per_atom": -0.51, "band_gap_with_spin_orbit_eV": 3.7, "least_direct_gap_with_spin_orbit_eV": 3.7, "covalent_groups_of_non_metals_per_formula_unit": {"CH4O": 2, "C8Cl4O4": 1}, "dimensions_of_bonding": 3, "is_polar": false, "nearest_neighbours_Å": {"H–O": 0.98, "H–C": 1.09, "C–O": 1.25, "C–C": 1.39, "C–Cl": 1.72, "Pb–O": 2.57}, "neighbours": {"Pb": "8 O at 2.57 to 2.70 Å", "H1": "1 O at 0.98 Å, facing 1 O at 1.76 Å (O–H···O 164°)", "H2, H3 and H4": "1 C at 1.09 Å", "C1": "2 O at 1.25 and 1.26 Å (124° apart) and 1 C at 1.51 Å", "C2 and C4": "2 C at 1.39 Å (120° apart) and 1 Cl at 1.72 Å", "C3": "3 C (2 at 1.39 and 1 at 1.51 Å)", "C5": "3 H at 1.09 Å and 1 O at 1.43 Å", "O1": "1 C at 1.26 Å and 2 Pb at 2.57 and 2.66 Å", "O2": "1 C at 1.25 Å and 1 Pb at 2.65 Å (C–O–Pb 94°)", "O3": "1 H at 0.98 Å, 1 C at 1.43 Å and 1 Pb at 2.70 Å (C–O–Pb 124°)", "Cl1 and Cl2": "1 C at 1.72 Å"}, "shortest_distances_of_other_pairs_Å": {"Pb–C": 3.0}, "lowest_mixture_of_other_formulas": [{"formula": "C", "share_of_atoms": 0.293}, {"formula": "(H3O)Cl", "space_group": "R3m", "share_of_atoms": 0.259, "formation_energy_eV_per_atom": -0.969, "structure_is_from": "the Materials Project"}, {"formula": "(H3O)Cl·2H2O", "space_group": "Cc", "share_of_atoms": 0.19, "formation_energy_eV_per_atom": -1.036, "structure_is_from": "the Materials Project"}, {"formula": "CO2", "space_group": "Pa-3", "share_of_atoms": 0.155, "formation_energy_eV_per_atom": -1.384, "structure_is_from": "the Materials Project"}, {"formula": "PbCl2", "space_group": "Pnma", "share_of_atoms": 0.103, "formation_energy_eV_per_atom": -1.464, "structure_is_from": "the Materials Project"}], "energy_above_that_mixture_meV_per_atom": 291}, "structure": {"cell": {"a": 12.976, "b": 15.784, "c": 7.795, "beta": 96.84}, "sites": [["Pb", "4e", 0, 0.048, 0.25], ["H", "8f", 0.1599, 0.123, 0.5217], ["H", "8f", 0.1851, 0.4113, 0.5262], ["H", "8f", 0.1924, 0.318, 0.6547], ["H", "8f", 0.2306, 0.4174, 0.7499], ["C", "8f", 0.1323, 0.1012, 0.8732], ["C", "8f", 0.1434, 0.247, 1.0047], ["C", "8f", 0.1932, 0.1788, 0.9368], ["C", "8f", 0.1999, 0.3179, 0.0673], ["C", "8f", 0.2298, 0.3786, 0.6337], ["O", "8f", 0.1007, 0.0534, 0.9851], ["O", "8f", 0.1166, 0.0873, 0.7144], ["O", "8f", 0.1659, 0.1355, 0.4002], ["Cl", "8f", 0.0116, 0.243, 1.0107], ["Cl", "8f", 0.1372, 0.4038, 0.1435]], "relaxed_in": "r²SCAN+rVV10", "before_relaxation": {"source": "a measured one from the Crystallography Open Database", "space_group": "C2/c", "cell": {"a": 13.005, "b": 16.031, "c": 8.127, "beta": 98.51}, "sites": [["Pb", "4e", 0, 0.0422, 0.25], ["H", "8f", 0.1642, 0.1089, 0.515], ["H", "8f", 0.1864, 0.4026, 0.5206], ["H", "8f", 0.2076, 0.31, 0.5775], ["H", "8f", 0.2196, 0.382, 0.7095], ["C", "8f", 0.1313, 0.1009, 0.8852], ["C", "8f", 0.1436, 0.2479, 0.9987], ["C", "8f", 0.193, 0.1783, 0.9447], ["C", "8f", 0.1996, 0.3192, 0.0524], ["C", "8f", 0.2285, 0.367, 0.5982], ["O", "8f", 0.0947, 0.0578, 0.9903], ["O", "8f", 0.1199, 0.0832, 0.7343], ["O", "8f", 0.1697, 0.1242, 0.4205], ["Cl", "8f", 0.0113, 0.2445, 0.9983], ["Cl", "8f", 0.1364, 0.4055, 0.1143]]}}, "measured": ["Measured at 295 K: a = 13.005 Å, b = 16.031 Å, c = 8.127 Å and β = 98.51° (Chen et al., Crystal Growth & Design, 2011; COD 4501145). The relaxed volume is 5.4% smaller. In the measured cell, the relaxed fractional coordinates put the farthest atom 0.70 Å from its measured place."], "notes_on_the_results": {"notes": ["Its volume ends 5% smaller than in the measured structure from which it began.", "Through its 8 O, Pb shares edges with 2 Pb. That count leaves out C and Cl.", "No moments survive from a start with parallel spins.", "The band gap is direct, at the zone-boundary point k = (0, 1, 0). The valence bands are as high at a point near k = (0.04, 1, −0.24), to within 0.01 eV. Here k is in the reciprocal axes of the conventional cell."]}, "run_times": {"relaxation_and_ground_state": ["The learned potential PET-MAD, first guess at the structure, which DFT may not use (58 atoms): 40 s on 4 vCPUs (AMD EPYC).", "Our DFT code, r²SCAN+rVV10 single point, 3 runs (58 atoms): from 9 s (8 k-points) to 16 s (12 k-points, spin-polarised) on 16 vCPUs (AMD EPYC), summing to 41 s.", "Our DFT code, r²SCAN+rVV10 relaxation, 5 runs (58 atoms): from 23 s (54 k-points, 2 steps) to 66 s (12 k-points, 19 steps) on 16 vCPUs (AMD EPYC), summing to 3.3 min.", "Our DFT code, r²SCAN+rVV10 single point with band energies, 3 runs (58 atoms, 12 k-points): from 11 s (bands at 10 k-points) to 25 s (bands at 47 k-points) on 16 vCPUs (AMD EPYC), summing to 58 s.", "Our DFT code, r²SCAN+rVV10+SOC single point with band energies (58 atoms, 8 k-points, bands at 13 k-points): 25 s on 16 vCPUs (AMD EPYC).", "Together these used 89 vCPU-minutes."]}}